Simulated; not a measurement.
{"property": "formation energy and charge levels of a defect in a 2D semiconductor or insulator", "host": "monolayer PtSe₂ (1T)", "formula": "PtSe2", "defect": "Se on a site of Pt", "symbol": "Se_Pt", "series": ["Atoms on a site of Pt, in monolayer PtSe₂, with what is put in changing", "Monolayers with Se on the site of a cation, with the host changing"], "method": "Plane-wave PAW DFT in our DFT code, on a free-standing monolayer that repeats only in its plane, with no symmetry and no vibrations. r²SCAN+rVV10 made 64 rough relaxations in a cell of 36 sites at one k-point, from different sites, remade bonds, random moves and net spins, and from the lowest neutral shapes among 120 relaxations in the learned potential PET-MAD and in another. r²SCAN+rVV10 relaxed the lowest few at each charge in the main cell of 75 sites at Γ, and HSE06, which has no dispersion here, relaxed the lowest few of those, and each charge's shape at the next. r²SCAN+rVV10 also tried HSE06's lowest. rev-vdW-DF2 relaxed only r²SCAN+rVV10's lowest, or failing that HSE06's. Each of these three functionals has its own lattice, which is held. Forces were brought under 0.025 eV/Å. The charges from −2 to +2 were tried. The screened hybrid is a single point on HSE06's structure. It is r²SCAN with a share of exact exchange that follows the sheet's calculated screening, from 6% at short range to 100% at long range. Spin–orbit coupling is only in the values that name it, which are single points with any moment along the normal. Each listed charge's lowest state in the main cell was tested by our DFT code's search for lower electronic states. A charged cell is corrected to a lone defect by our own form of the dielectric-slab correction (after Komsa and others, Phys. Rev. X 4, 031044), with r²SCAN+rVV10's static polarisabilities and the far atoms' potentials.", "lab_check_and_known_error": "This kind missed its lab check for levels, sites and ionisation energies, and passed it for the type of doping. The levels were measured by tunnelling in Mo and W dichalcogenides on substrates, while these sheets are free, and are themselves uncertain by 0.1 to 0.35 eV. With spin–orbit shifts added, HSE06's one-electron levels missed 21 measured depths by 0.30 eV on average (14% of the gap, against a mark of 10%), mostly by being shallower, and ordered 87% of clearly different pairs rightly. Its charge transition levels missed 12 by 0.29 eV (15%), the screened hybrid's by 0.27 (14%), and both ordered only 55% rightly. HSE06 had the measured type of doping in 24 of 26 cases, and the site, shape or spin in 10 of 14, some of them measured on thicker crystals, and two hosts' ionisation energies missed by 3% on average. Before doubtful measurements were set aside those were 25 of 29, 10 of 15 and, for three hosts, 6%. No formation energy was checked against a measurement. In r²SCAN+rVV10, and mostly in Mo and W dichalcogenides, a cell about twice as large moved formation energies and levels by 0.02 eV on average (under 1% of the mean energy or gap), though a shallow carrier's can move by 0.2. In that functional VASP repeated 49 formation energies to 0.02 eV on average (0.7% of their mean size), and 99 levels to under 0.01 eV (0.3% of the gap). In 59 cases from across this kind, a search with three times the starts found an HSE06 state that was over 0.1 eV lower (4% of a typical gap) at 10 of 195 charges, by up to 0.85 eV, though at none in a Mo or W dichalcogenide.", "definitions": "A defect counts as named while its guests stay near their sites and no other atom leaves its own by most of a bond. Other defects of the same atoms, such as swaps, weren't searched in full. Charge transition levels are thermodynamic, between the lowest shapes and spins found at each charge, and include the weakly screened energy of charging a sheet in vacuum. Of the band gaps, only the screened hybrid's and G₀W₀'s have that energy too, so a level just beyond another method's edge (a negative depth) can be inside a free sheet's gap. The screened hybrid's depths can be a few tenths of an eV too large, as its gap is mostly wider than G₀W₀'s and lacks spin–orbit coupling. A substrate or a dielectric would narrow the gap, and make donors and acceptors shallower. A carrier spreads over the cell if its mean weight on the outer half of the atoms is over 60% of that on all. A charge that is only such a carrier isn't counted, and a method that doesn't hold a charge has no value for its levels. A defect that is positive at mid-gap acts as a donor, and one that is negative as an acceptor, while a neutral one may still be a deep trap. There two charges are given where a level lies within 0.1 eV, and a neutral defect's spread carrier counts as given up. The screening length is 2π times the in-plane polarisability. One-electron levels are Kohn–Sham eigenvalues above that method's valence band, aligned by the far atoms with no charge correction. They're among the ten bands on either side of the last filled one, less those that spread over the cell. Without spin or spin–orbit coupling each holds two electrons. HSE06's solid reservoirs have r²SCAN+rVV10's cells, which are scaled to its own minimum unless they hold layers, chains or molecules. In a limit that is rich in one of the host's elements, the monolayer sets the other's, and no further compound is considered. A method in which the monolayer is unstable against its elements has no such limits. Heights count from the bent sheet, and nearest atoms are in Å from the defect's middle, with z along the normal. Moments are Hirshfeld's. A small v is a vacancy.", "notes": ["HSE06 suits metals poorly, so its formation energies that rest on metallic Pt are less sure, though the levels don't rest on that. In HSE06, r²SCAN+rVV10 and rev-vdW-DF2 that metal has a cohesion of about 4.9, 6.1 and 5.9 eV an atom.", "In r²SCAN+rVV10 the level to the charge +2 lies well inside the valence band, and isn't listed.", "At the charge -1, HSE06 didn't hold a further electron at the defect.", "At the charge -2, HSE06 didn't hold a further electron at the defect."], "host_values": {"lattice_constants_Å": {"HSE06": [3.692], "r²SCAN+rVV10": [3.684], "rev-vdW-DF2": [3.719]}, "bonds_in_HSE06_Å": {"Pt–Se": [2.5]}, "band_gap_eV": {"HSE06": 1.98, "screened hybrid": 2.47, "r²SCAN+rVV10": 1.57, "rev-vdW-DF2": 1.3, "r²SCAN+rVV10 with spin–orbit coupling": 1.4, "G₀W₀ from r²SCAN, on HSE06's structure": 2.35}, "valence_band_from_the_vacuum_eV": {"HSE06": -6.13, "screened hybrid": -6.44, "r²SCAN+rVV10": -5.95, "rev-vdW-DF2": -5.86, "r²SCAN+rVV10 with spin–orbit coupling": -5.75}, "static_screening_length_in_r²SCAN+rVV10_Å": 45.9, "formation_energy_eV_per_formula_unit": {"HSE06": -1.55, "r²SCAN+rVV10": -1.06, "rev-vdW-DF2": -0.88}}, "formation_energy_when_neutral_eV": {"caution": "Some of these results are doubtful; see the notes after them.", "from solid Se (P3_121) and fcc Pt": {"HSE06": 2.35, "r²SCAN+rVV10": 1.78, "rev-vdW-DF2": 1.44}, "Pt-rich": {"HSE06": 3.12, "r²SCAN+rVV10": 2.31, "rev-vdW-DF2": 1.87}, "Se-rich": {"HSE06": 0.8, "r²SCAN+rVV10": 0.71, "rev-vdW-DF2": 0.56}, "notes_on_the_results": {"caution": ["The defect overlaps its images, so this value depends on the cell's size. In r²SCAN+rVV10 it moves by +0.21 eV from Γ to the zone's boundary."]}}, "charge_with_the_Fermi_level_at_mid_gap": {"HSE06": "0", "screened hybrid": "0", "r²SCAN+rVV10": "0", "rev-vdW-DF2": "0"}, "charges_stable_within_the_gap": {"HSE06": [1, 0], "screened hybrid": [1, 0]}, "charge_transition_levels": [{"transition": "(+1/0)", "from_the_vacuum_eV": {"HSE06": -5.91, "screened hybrid": -5.92, "r²SCAN+rVV10": -5.9, "rev-vdW-DF2": -5.96, "r²SCAN+rVV10 with spin–orbit coupling": -5.88}, "above_the_valence_band_eV": {"HSE06": 0.22, "screened hybrid": 0.53, "r²SCAN+rVV10": 0.05, "rev-vdW-DF2": -0.1, "r²SCAN+rVV10 with spin–orbit coupling": -0.13}, "below_the_conduction_band_eV": {"HSE06": 1.76, "screened hybrid": 1.95, "r²SCAN+rVV10": 1.53, "rev-vdW-DF2": 1.4, "r²SCAN+rVV10 with spin–orbit coupling": 1.52}}], "agreement_of_the_methods": "HSE06, r²SCAN+rVV10 and rev-vdW-DF2 agree on the sign of the formation energy from the elements, and span 0.91 eV, or 39% of the largest. HSE06, screened hybrid, r²SCAN+rVV10 and rev-vdW-DF2 agree on its charge at mid-gap. From the vacuum, the 4 functionals' (+1/0) levels span 0.06 eV, or 3% of HSE06's gap.", "states": [{"charge": 1, "method": "HSE06", "net_spin_μB": 1, "structure": "One Se lies on a site of Pt, with 6 Se at 2.60 Å.", "largest_moments_μB": ["Se 0.14", "Se 0.14", "Se 0.13", "Se 0.13", "Se 0.13", "Se 0.13"], "Bader_charges_e": ["Se +0.37"], "one_electron_levels_in_the_gap_eV": {"HSE06": ["0.02: up, filled, 82% on Se, 18% on Pt", "0.71: down, empty, 83% on Se, 17% on Pt"], "r²SCAN+rVV10 with spin–orbit coupling": ["0.17: empty"]}, "charge_correction_eV": 0.74, "nearest_atoms": ["Se 0.00 0.00 0.00", "Se 0.00 -2.20 -1.37", "Se 1.91 1.10 -1.37", "Se 1.91 -1.10 1.38", "Se -1.91 1.10 -1.38", "Se -1.91 -1.10 1.38", "Se 0.00 2.21 1.38", "Pt -1.84 3.18 0.00", "Pt 1.84 -3.18 0.00", "Pt 3.68 0.00 0.00", "Pt 1.84 3.18 0.00", "Pt -1.84 -3.18 0.00", "Pt -3.68 0.00 0.00"]}, {"charge": 0, "method": "HSE06", "net_spin_μB": 0, "structure": "One Se lies on a site of Pt, with 6 Se at 2.64 Å.", "Bader_charges_e": ["Se +0.45"], "one_electron_levels_in_the_gap_eV": {"HSE06": ["0.43: filled, 83% on Se, 17% on Pt"], "r²SCAN+rVV10 with spin–orbit coupling": ["0.28 (×2): filled"]}, "nearest_atoms": ["Se 0.00 0.00 0.01", "Se 0.00 -2.23 -1.39", "Se 1.93 1.11 -1.39", "Se -1.93 1.12 -1.40", "Se 1.94 -1.12 1.40", "Se -1.94 -1.12 1.40", "Se 0.00 2.24 1.40", "Pt -1.84 3.20 0.00", "Pt 1.85 -3.20 0.00", "Pt 3.69 0.00 0.00", "Pt 1.85 3.20 0.00", "Pt -1.85 -3.20 0.00", "Pt -3.69 0.00 0.00"]}], "lowest_neutral_shapes_of_the_search": [{"method": "r²SCAN+rVV10, roughly, in the small cell", "above_the_lowest_eV": 0.0, "net_spin_μB": 0, "structure": "One Se lies on a site of Pt, with 6 Se at 2.63 (×4) and 2.65 (×2) Å."}, {"method": "r²SCAN+rVV10, roughly, in the small cell", "above_the_lowest_eV": 1.96, "net_spin_μB": 0, "structure": "One Se lies 1.63 Å along the normal and 0.06 Å sideways from a site of Pt, with 3 Se at 2.48 and 2.55 (×2) Å. From it, that site's other neighbours are 3 Se at 3.67, 3.79 and 3.82 Å."}], "run_times": ["r²SCAN+rVV10 single point in our DFT code (36 atoms): 16 s on 4 vCPUs (AMD EPYC).", "r²SCAN+rVV10 rough relaxations of the search, up to eight in turn, in our DFT code, 15 runs (36 atoms): 25 to 1,425 s each on 4 vCPUs (AMD EPYC, Intel Xeon).", "relaxations with a learned potential, and not DFT (36 atoms): 7 s on one shared H100.", "relaxations with the learned potential PET-MAD, and not DFT (36 atoms): 96 s on 16 vCPUs (AMD EPYC).", "r²SCAN+rVV10 single point in our DFT code, 4 runs (75 atoms): 33 to 78 s each on 16 vCPUs (AMD EPYC).", "r²SCAN+rVV10 relaxation in our DFT code, 8 runs (75 atoms): 58 to 242 s each on 16 vCPUs (AMD EPYC).", "HSE06 single point in our DFT code (75 atoms): 15 s on one H200.", "HSE06 relaxation in our DFT code, 4 runs (75 atoms): 12 to 18 s each on one H200.", "HSE06 relaxation in our DFT code (75 atoms): 279 s on 16 vCPUs (Intel Xeon).", "HSE06 search for a lower electronic state in our DFT code, 2 runs (75 atoms): 21 to 30 s each on one H200.", "r²SCAN+rVV10 search for a lower electronic state in our DFT code, 2 runs (75 atoms): 141 to 397 s each on 16 vCPUs (AMD EPYC, Intel Xeon).", "screened hybrid single point in our DFT code (75 atoms): 23 s on one H200.", "screened hybrid single point with a search for a lower electronic state in our DFT code (75 atoms): 80 s on one H100.", "rev-vdW-DF2 single point in our DFT code (75 atoms): 21 s on 16 vCPUs (AMD EPYC).", "rev-vdW-DF2 relaxation with a search for a lower electronic state in our DFT code, 2 runs (75 atoms): 46 to 105 s each on 16 vCPUs (AMD EPYC).", "r²SCAN+rVV10 spin–orbit single point in our DFT code (75 atoms): 12 s on one H100.", "r²SCAN+rVV10 spin–orbit single point with a search for a lower electronic state in our DFT code, 2 runs (75 atoms): 18 to 28 s each on one H200.", "screened hybrid single point with a search for a lower electronic state in our DFT code (75 atoms): 37 s on one H200."]}